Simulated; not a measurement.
{"material": "amorphous SiO₂/largely crystalline HfO₂ with an oxide layer of 50% Al and 50% Tm", "family": "dipole layers between amorphous silica and largely crystalline hafnia", "design": {"dopant": "Tm", "codopant": "Al", "share": 50}, "added_cations_1e14_per_cm2": {"Al": 3.63, "Tm": 3.63}, "method": "Learned potentials made this structure. NEP89 quenched the two films, and PET-MAD relaxed them, and then, with every mass set to 25 u, melted the middle of the stack at 5000 K, held it at 3200 K for 4.5 ps, cooled it to 1400 K in 9 ps and then to 100 K, and relaxed it. r²SCAN in our DFT code at 500 eV (PAW, Γ point, dipole correction) then relaxed it for up to 12 steps, towards 0.12 eV/Å. Atoms tagged 0 stayed where the potentials put them, and those tagged 2 moved as one body. The undoped stacks' and crystalline oxides' values were calculated beforehand in our DFT code, with the same PAW files. A threshold shift is the vacuum step of a blank, which is the same stack with a layer of HfO₂, less this stack's. The learned potential is poor for open 4f shells, so it melted Lu in place of Tm, and only the DFT relaxation tells the two apart. There Tm is trivalent, with its 4f electrons held in the core, so their levels are left out of the gap.", "check_against_measurements": "This method missed its check: for six elements, differences between mean shifts were 0.32 V off, where 0.25 was allowed and predicting no change gives 0.44. That supports a large change's direction, and not its size. The other quantities are unchecked. Measured with Al alone, in other stacks: +40 mV for each 10¹⁴/cm² (Suarez-Segovia et al., IEEE Electron Device Letters), and +0.12 V for 0.56 nm of its oxide (Zheng et al., IEEE Transactions on Electron Devices, 2022). No measured shift was compared for Tm.", "limits": "There is no silicon channel, gate metal or fixed charge, and the layer was put at the interface by hand. The potentials have no explicit long-range electrostatics. PET-MAD's energies favour large dipoles more than r²SCAN's do, so it probably exaggerates differences between layers. The slab's free faces can set its gap. The melt's height is fixed by an assumed volume for each oxide, which the added thickness mostly repeats.", "note": "This is one small glass. Its step scatters from glass to glass by 0.6 to 1.2 V, depending on the layer, so only the mean of many is a prediction. A state's shares are as our DFT code divides it among the atoms, and another division would give other shares.", "caution": "Some of these results are doubtful; see the notes after them.", "zero_of_the_shifts": "The blank only adds HfO₂ to HfO₂, which should shift nothing, yet its vacuum step lies 0.26 ± 0.05 V from that of the stack with no layer, for an unknown cause. So the zero of these shifts is unsure by about that much, and those from the blank were mostly more negative than the measured ones. This layer's mean shift is negative from the blank and positive from the stack with no layer, so the calculation doesn't show which way it moves a threshold.", "threshold_shift_of_all_cells_V": {"mean": -0.088, "standard_error": 0.086, "cells": 127, "mean_from_the_stack_with_no_layer": 0.173}, "r2SCAN": {"vacuum_step_hafnia_less_silica_eV": -2.072, "slab_gap_eV": 4.275, "highest_filled_state_shares": {"O": 0.95, "Si": 0.0, "Hf": 0.03, "Al": 0.0, "Tm": 0.01}, "lowest_empty_state_shares": {"O": 0.39, "Si": 0.0, "Hf": 0.61, "Al": 0.0, "Tm": 0.0}, "threshold_shift_V": 0.127, "largest_force_left_eV_per_angstrom": 0.077, "dopants": {"Al": {"effective_coordination_number": 3.91, "oxygen_bond_angstrom": 1.767, "share_of_its_oxygens_on_Si": 0.57, "share_of_its_oxygens_on_Hf": 0.43}, "Tm": {"effective_coordination_number": 4.78, "oxygen_bond_angstrom": 2.181, "share_of_its_oxygens_on_Si": 0.58, "share_of_its_oxygens_on_Hf": 0.47}}, "Si_O_Si_bridges": 39, "oxygens_on_one_Si": 18, "O_O_bonds": 0}, "structure_from_the_learned_potentials": {"cell_angstrom": [10.5, 10.5, 29.0], "elements": "O O O O O Si Si O Si Si Si Si O O O O O O Si O O O Si O Si Si O Si Si O O O O O O Si O O O O Si O O O O Si Si Si O O O Si Si Si O O O O O O O Si O O O Si O O Si Si O O Hf Hf O Hf Hf O Hf O O O O O Hf O O O O Hf O O Hf Hf Hf Hf Hf O Hf O O Hf Hf O O O O O O O O Hf O O Hf O Hf O O O O O Hf O O Hf O O O O O Hf O O O O Hf O Hf O O O Hf O O Al Tm O O O Tm O O O Al O O Al O Tm O O Al Tm", "tags": "11100010101011010011110001001100010111001110101101010011110111000111000021212112221112111112212111112221211122222222222121111112212221112112122211111111111111111111", "positions_angstrom": [[9.568, 9.848, 10.412], [1.556, 7.623, 10.155], [8.813, 0.057, 16.402], [3.056, 2.138, 5.362], [9.836, 2.84, 7.655], [6.588, 8.017, 8.612], [8.01, 9.141, 16.389], [6.633, 6.939, 7.408], [2.892, 8.237, 9.48], [5.746, 5.693, 6.92], [6.456, 4.749, 13.788], [9.728, 3.36, 6.101], [0.388, 1.626, 9.816], [3.834, 3.367, 12.306], [7.892, 8.933, 8.457], [1.662, 10.226, 11.138], [4.562, 0.267, 6.53], [6.863, 2.815, 7.595], [5.392, 8.142, 11.317], [9.679, 4.106, 12.726], [9.586, 6.591, 10.559], [6.405, 7.502, 10.152], [1.737, 2.535, 6.196], [1.404, 1.349, 7.272], [3.181, 6.99, 6.775], [0.212, 6.969, 9.493], [0.522, 5.616, 8.604], [4.098, 9.515, 7.396], [0.184, 0.415, 10.881], [9.678, 3.106, 15.278], [2.936, 9.624, 8.548], [5.341, 8.984, 8.285], [10.031, 4.957, 6.226], [0.034, 0.832, 12.464], [1.696, 6.51, 6.374], [10.449, 3.956, 14.088], [3.974, 8.492, 10.64], [1.592, 9.393, 13.706], [3.284, 7.019, 8.41], [5.412, 4.876, 8.281], [5.284, 2.962, 11.621], [4.773, 10.45, 14.06], [5.01, 5.265, 14.376], [1.871, 3.975, 6.964], [2.408, 6.16, 13.609], [6.883, 3.196, 6.0], [1.704, 6.074, 15.032], [2.9, 2.779, 13.524], [3.531, 8.483, 6.273], [0.444, 6.681, 18.12], [0.426, 2.668, 5.24], [1.531, 0.117, 12.73], [5.512, 3.273, 8.395], [0.095, 1.511, 8.228], [10.3, 8.199, 8.46], [6.098, 9.432, 12.002], [8.752, 5.282, 17.045], [7.309, 0.529, 13.926], [6.562, 4.777, 5.871], [5.69, 1.498, 12.094], [6.361, 4.103, 12.197], [9.332, 9.431, 8.848], [9.449, 0.382, 8.13], [4.343, 6.039, 6.195], [8.344, 2.953, 5.393], [6.005, 0.193, 13.042], [5.399, 2.982, 9.994], [5.103, 6.996, 12.382], [0.892, 5.282, 7.066], [4.426, 1.811, 6.153], [4.299, 2.592, 7.576], [5.72, 2.302, 5.305], [7.461, 1.766, 23.33], [0.267, 2.957, 19.627], [2.208, 0.623, 23.749], [0.632, 8.026, 19.604], [3.961, 1.773, 23.329], [8.622, 8.37, 17.74], [9.579, 0.268, 18.416], [2.205, 5.876, 23.757], [0.458, 3.026, 21.751], [9.208, 8.316, 23.699], [3.451, 6.975, 17.909], [2.222, 6.767, 19.996], [4.193, 3.078, 19.661], [5.713, 0.622, 23.753], [3.861, 4.16, 18.056], [4.136, 9.34, 18.078], [1.206, 7.561, 15.624], [7.651, 2.433, 19.624], [9.053, 4.027, 20.017], [0.456, 5.552, 21.943], [3.956, 7.026, 23.327], [2.329, 10.452, 18.1], [9.209, 9.684, 22.22], [6.982, 5.383, 18.599], [7.504, 8.374, 19.61], [5.758, 4.422, 20.117], [9.74, 6.914, 16.481], [9.383, 9.281, 20.054], [9.206, 5.874, 23.76], [0.458, 1.769, 23.33], [5.71, 9.687, 22.224], [5.737, 1.732, 19.872], [5.708, 5.878, 23.756], [2.266, 9.382, 19.963], [9.385, 1.448, 20.127], [3.654, 1.38, 18.608], [7.461, 0.301, 21.932], [5.708, 3.065, 23.704], [9.209, 3.061, 23.712], [2.208, 9.69, 22.221], [2.205, 8.318, 23.693], [0.457, 8.278, 21.74], [7.459, 7.023, 23.329], [0.457, 0.304, 21.934], [9.208, 4.433, 22.238], [7.468, 3.024, 21.751], [5.704, 8.319, 23.699], [5.663, 9.426, 20.098], [3.959, 8.278, 21.741], [2.179, 3.944, 20.03], [2.205, 5.394, 18.265], [0.64, 4.016, 17.885], [8.542, 8.066, 15.325], [5.534, 0.335, 18.359], [5.83, 7.161, 19.048], [7.463, 8.273, 21.743], [3.957, 5.551, 21.944], [2.568, 1.258, 13.148], [3.962, 0.304, 21.937], [5.708, 4.439, 22.235], [2.21, 3.064, 23.704], [0.93, 1.306, 18.593], [8.272, 6.605, 19.568], [9.078, 2.32, 17.811], [0.456, 7.025, 23.326], [7.522, 0.325, 18.756], [3.976, 7.952, 19.63], [9.207, 0.618, 23.75], [6.787, 3.424, 17.98], [7.46, 5.55, 21.943], [2.205, 4.437, 22.233], [3.96, 3.026, 21.747], [0.139, 5.448, 14.928], [9.664, 3.758, 16.966], [5.077, 3.895, 16.294], [6.433, 9.277, 16.749], [0.598, 9.349, 17.988], [3.748, 2.592, 14.92], [8.429, 5.386, 11.757], [2.804, 10.376, 16.053], [7.588, 5.842, 13.578], [5.504, 1.381, 16.513], [4.188, 0.897, 15.36], [3.879, 7.874, 14.962], [6.737, 3.522, 14.823], [2.402, 8.858, 15.098], [6.038, 5.755, 16.871], [7.752, 1.758, 15.491], [1.5, 3.516, 13.847], [2.486, 5.275, 16.169], [4.082, 6.621, 13.688], [5.062, 7.577, 16.698]]}, "structure_after_r2SCAN": {"cell_angstrom": [10.5, 10.5, 29.0], "elements": "O O O O O Si Si O Si Si Si Si O O O O O O Si O O O Si O Si Si O Si Si O O O O O O Si O O O O Si O O O O Si Si Si O O O Si Si Si O O O O O O O Si O O O Si O O Si Si O O Hf Hf O Hf Hf O Hf O O O O O Hf O O O O Hf O O Hf Hf Hf Hf Hf O Hf O O Hf Hf O O O O O O O O Hf O O Hf O Hf O O O O O Hf O O Hf O O O O O Hf O O O O Hf O Hf O O O Hf O O Al Tm O O O Tm O O O Al O O Al O Tm O O Al Tm", "tags": "11100010101011010011110001001100010111001110101101010011110111000111000021212112221112111112212111112221211122222222222121111112212221112112122211111111111111111111", "positions_angstrom": [[9.588, 9.858, 10.43], [1.615, 7.588, 10.17], [9.263, -0.275, 16.234], [3.056, 2.138, 5.362], [9.836, 2.84, 7.655], [6.588, 8.017, 8.612], [8.466, 8.81, 16.246], [6.633, 6.939, 7.408], [2.94, 8.235, 9.499], [5.746, 5.693, 6.92], [6.792, 4.466, 13.703], [9.728, 3.36, 6.101], [0.42, 1.599, 9.825], [4.131, 3.162, 12.308], [7.892, 8.933, 8.457], [1.749, 10.094, 10.991], [4.562, 0.267, 6.53], [6.863, 2.815, 7.595], [5.506, 7.982, 11.258], [10.014, 3.864, 12.624], [9.678, 6.579, 10.593], [6.445, 7.36, 10.064], [1.737, 2.535, 6.196], [1.404, 1.349, 7.272], [3.181, 6.99, 6.775], [0.268, 6.977, 9.499], [0.522, 5.616, 8.604], [4.098, 9.515, 7.396], [0.284, 0.353, 10.87], [10.017, 2.783, 15.162], [2.936, 9.624, 8.548], [5.341, 8.984, 8.285], [10.031, 4.957, 6.226], [0.288, 0.683, 12.484], [1.696, 6.51, 6.374], [10.774, 3.65, 13.987], [4.059, 8.399, 10.659], [1.89, 9.15, 13.564], [3.284, 7.019, 8.41], [5.412, 4.876, 8.281], [5.538, 2.764, 11.57], [5.104, 10.182, 13.939], [5.357, 4.993, 14.3], [1.871, 3.975, 6.964], [2.727, 5.806, 13.482], [6.883, 3.196, 6.0], [2.071, 5.739, 14.926], [3.208, 2.458, 13.457], [3.531, 8.483, 6.273], [0.904, 6.306, 18.004], [0.426, 2.668, 5.24], [1.769, -0.106, 12.609], [5.512, 3.273, 8.395], [0.095, 1.511, 8.228], [10.317, 8.211, 8.497], [6.336, 9.23, 11.866], [9.206, 4.911, 16.955], [7.635, 0.282, 13.776], [6.562, 4.777, 5.871], [5.986, 1.295, 11.986], [6.653, 3.878, 12.111], [9.328, 9.438, 8.866], [9.449, 0.382, 8.13], [4.343, 6.039, 6.195], [8.344, 2.953, 5.393], [6.312, -0.025, 12.914], [5.502, 2.883, 9.961], [5.323, 6.783, 12.277], [0.892, 5.282, 7.066], [4.426, 1.811, 6.153], [4.299, 2.592, 7.576], [5.72, 2.302, 5.305], [7.985, 1.334, 23.19], [0.757, 2.551, 19.485], [2.732, 0.19, 23.609], [1.13, 7.643, 19.475], [4.485, 1.341, 23.19], [9.096, 8.082, 17.616], [10.056, -0.126, 18.269], [2.729, 5.444, 23.617], [0.982, 2.594, 21.611], [9.732, 7.884, 23.559], [3.932, 6.587, 17.771], [2.718, 6.365, 19.866], [4.69, 2.683, 19.528], [6.237, 0.19, 23.613], [4.33, 3.804, 17.954], [4.621, 8.949, 17.916], [1.577, 7.236, 15.491], [8.145, 2.041, 19.485], [9.564, 3.631, 19.893], [0.98, 5.119, 21.803], [4.48, 6.594, 23.187], [2.808, 10.066, 17.988], [9.733, 9.252, 22.08], [7.453, 4.985, 18.418], [7.996, 7.958, 19.482], [6.297, 3.993, 19.968], [10.169, 6.563, 16.39], [9.886, 8.878, 19.922], [9.73, 5.442, 23.62], [0.982, 1.337, 23.19], [6.234, 9.255, 22.084], [6.233, 1.339, 19.737], [6.232, 5.446, 23.616], [2.779, 8.981, 19.834], [9.88, 1.04, 19.994], [4.135, 0.988, 18.504], [7.985, -0.131, 21.792], [6.232, 2.632, 23.564], [9.733, 2.629, 23.572], [2.732, 9.258, 22.081], [2.729, 7.885, 23.553], [0.981, 7.845, 21.6], [7.983, 6.591, 23.189], [0.981, -0.128, 21.794], [9.732, 4.001, 22.098], [7.992, 2.592, 21.611], [6.228, 7.886, 23.559], [6.159, 9.033, 19.949], [4.483, 7.846, 21.601], [2.676, 3.535, 19.907], [2.665, 5.017, 18.155], [1.109, 3.645, 17.756], [8.969, 7.69, 15.218], [6.016, -0.051, 18.224], [6.321, 6.776, 18.893], [7.987, 7.841, 21.603], [4.481, 5.118, 21.804], [2.901, 0.972, 12.957], [4.486, -0.128, 21.797], [6.232, 4.006, 22.095], [2.734, 2.632, 23.564], [1.411, 0.912, 18.449], [8.759, 6.208, 19.392], [9.593, 1.95, 17.714], [0.98, 6.593, 23.186], [8.006, -0.023, 18.605], [4.474, 7.552, 19.478], [9.731, 0.185, 23.61], [7.272, 3.014, 17.787], [7.984, 5.118, 21.803], [2.729, 4.005, 22.093], [4.484, 2.594, 21.608], [0.504, 5.114, 14.852], [10.118, 3.393, 16.859], [5.449, 3.551, 16.157], [6.89, 8.943, 16.602], [1.095, 8.952, 17.858], [4.057, 2.244, 14.848], [8.703, 5.136, 11.667], [3.181, 10.035, 15.932], [7.907, 5.574, 13.514], [5.895, 1.044, 16.385], [4.552, 0.568, 15.278], [4.192, 7.568, 14.835], [7.082, 3.201, 14.674], [2.725, 8.564, 14.931], [6.48, 5.385, 16.725], [8.102, 1.44, 15.404], [1.81, 3.18, 13.782], [2.879, 4.942, 16.046], [4.381, 6.3, 13.586], [5.497, 7.231, 16.514]]}, "notes_on_the_results": {"known_limit": "Where our DFT code holds a lanthanide's 4f shell in the core, it uses pslibrary's PAW files with an added f projector. That projector was set by agreement with VASP, so a repeat in VASP isn't wholly independent. "}, "run_times": ["melt and quench of 2 cells with the learned potential PET-MAD, 64 runs (164 atoms): 3,037 to 5,929 s each on 4 vCPUs (AMD EPYC, Intel Xeon).", "r²SCAN relaxation in our DFT code, 127 runs (164 atoms): 94 to 840 s each on 16 vCPUs (AMD EPYC, Intel Xeon).", "HSE06 single point in our DFT code, 4 runs (164 atoms): 530 to 1,198 s each on 16 vCPUs (AMD EPYC, Intel Xeon)."]}